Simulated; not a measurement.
{"formula": "Cs2RbVCl6", "space_group": "Fm-3m", "property": "refractive index and optical absorption", "method": {"name": "r²SCAN+U+rVV10 by independent particles, moved to HSE06's gap, without excitons, local fields, phonons or spin–orbit coupling", "program": "dft", "known_error": "We have no test on magnets, and in our tests on 54 other crystals with direct gaps over 1.2 eV, it missed the refractive index measured below the gap by 3% on average."}, "notes": ["In a magnet one shift for all transitions is crude, and those within an ion's own shell, which colour many such crystals, are missing. Its magnetic order, with its orbitals, has less symmetry than the given structure, and so adds to any difference between polarisations. Domains, or warmth, would average that part out.", "The onsets share the error of HSE06's gap. In our tests on 44 magnetic insulators of 3d metals, HSE06 missed the measured gap, mostly an edge of absorption, by 0.7 eV on average, and was usually too wide.", "The remaining notes are on the crystal's structure and ground state.", "In our tests on five chlorides and bromides, the gap in r²SCAN with a U was up to 1.5 eV too narrow.", "r²SCAN+U+rVV10 can choose the wrong magnetic order, or give one to a crystal that really has none."], "caution": "Some of these results are doubtful; see the notes after them.", "values": {"refractive_index_at_long_wavelengths": 1.67, "electronic_permittivity": 2.8, "refractive_index_at_589_nm": 1.7, "abbe_number": 34, "onset_of_direct_absorption_at_1_per_μm_eV": 3.2, "onset_above_band_gap_eV": 0.14, "onset_of_direct_absorption_at_10_per_μm_eV": 4.55, "direct_absorption_at_589_nm_per_μm": 0, "efficiency_of_an_ideal_solar_cell_0.5_μm_thick_by_direct_absorption_percent": 0.7}, "structure": {"cell": {"a": 10.834}, "sites": [["Cs", "8c", 0.25, 0.25, 0.25], ["Rb", "4a", 0, 0, 0], ["V", "4b", 0.5, 0.5, 0.5], ["Cl", "24e", 0.28, 0, 0]], "relaxed_in": "r²SCAN+U+rVV10 (U = 1 eV on V)", "starting_structure": "a calculated one from the Alexandria database"}, "ground_state": {"method": "r²SCAN+U+rVV10", "program": "dft", "energy_above_hull_meV_per_atom": 15, "magnetic_order": "ferromagnetic", "kind_of_order_is_decided_in_this_method": false}, "notes_on_the_results": {"notes": ["Every transition is moved up by 1.48 eV, which makes the least direct gap 3.16 eV, as in HSE06. The band gap in HSE06 is 3.06 eV, and without phonons nothing is absorbed between the two.", "The transition across r²SCAN+U+rVV10's least direct gap, at X, is forbidden or nearly so: its Kane energy 2|p|²/m is under 0.01 eV. The first transition at that point whose mean Kane energy is 1 eV or more lies 2.84 eV higher.", "The polarisations' onsets lie close together: their spread, from where one reaches 1 per μm to where all do, is 0.02 eV.", "Up to 10 eV, the mean ε₂, smoothed by 0.1 eV, has 6 peaks, of which the lowest in energy and the most prominent are 0.82 at 4.8 eV, 2.0 at 6.2 eV, 2.6 at 7.1 eV and 2.1 at 7.7 eV.", "Sunlight (AM1.5G) offers 1.5 mA/cm² above the band gap of 3.06 eV, of which a film 500 nm thick on a mirror, with no reflection at its front, absorbs 0.3 by direct transitions. With only the radiative loss of a perfect absorber with that gap, a film's efficiency would be 0.7%.", "The order of its spins splits polarisations that the given structure makes alike, so the spread of the onsets is unsure, and the birefringence may owe something to that order.", "The remaining notes are on the crystal's structure and ground state.", "The magnetic order is undecided, since the lowest states are too close to rank with confidence. The spins lie 7.7 Å or more apart and hardly couple, so they would be paramagnetic at all but the lowest temperatures.", "The gap depends on the order: in r²SCAN+U+rVV10 and on the same k-points, another state, with opposed spins and no net moment, has a gap that is 0.07 eV wider."]}, "run_times": {"this_property": ["HSE06 single point with band energies (10 atoms, 3×3×3 k-mesh, bands at 3 k-points, spin-polarised): 16 s on 16 vCPUs (AMD EPYC).", "r²SCAN+U+rVV10 single point with independent-particle optics (10 atoms, 128 k-points, 103 bands, k·p interpolation between the k-points, spin-polarised): 46 s on 4 vCPUs (AMD EPYC).", "r²SCAN+U+rVV10 single point with independent-particle optics (10 atoms, 128 k-points, 1 k-point for the optics, 25 empty bands, spin-polarised): 22 s on 16 vCPUs (Intel Xeon).", "Together these used 13 vCPU-minutes."]}}